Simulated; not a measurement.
{"step": "BOC(CH3)(CHC(CH3)(O))* → acac* + B*", "abbreviations": {"acac": "acetylacetonate, C5H7O2"}, "face": "Ir(111)", "about": "Part of a network of reactions for the thermal atomic layer deposition of Ir on itself. The slab was cut from the crystal at rev-vdW-DF2's lattice (a = 3.859 Å), and is 11.1 Å thick, with its lowest 67% of atoms held. In rev-vdW-DF2's tests of this slab with Cl, CO and an adatom, a finer k-mesh than the energies' moved an energy of adsorption by up to 0.02 eV (1.0%), a wider cell (where the site was the same) by 0.05 eV (2.3%), and more held layers by 0.06 eV (2.9%), where the percentages are of those energies' mean size.", "method": "Plane-wave PAW DFT in our DFT code. rev-vdW-DF2 made the structures and vibrations, from starts that learned potentials proposed, and r²SCAN+rVV10, optB88-vdW and RPBE are single points on those structures. optB88-vdW is close kin to rev-vdW-DF2, so their agreement shows little, and RPBE has no dispersion, so it binds large fragments too weakly. A star marks what is adsorbed. Each fragment is alone in its cell on a clean face, where a film that grows is crowded and rough. Energies are electronic, with no zero-point energy unless they say so. The slab is Ir96, with its lowest 64 atoms held, in a cell of 1.03 nm² by 30 Å, with a dipole correction. Its k-mesh is 2×2 shifted for structures and 3×3 shifted for energies, which are extrapolated from a Gaussian smearing of 0.2 eV. Each energy had a search for lower electronic states. rev-vdW-DF2's also tested for a magnet, and the other methods have spin only where it found one. Wavenumbers are with the slab held still, so by the reduced mass the stretch of a bond to one of its atoms is too low, by up to about half where that atom is much the lighter. Reactants and products are each at their lowest found, and apart, from runs that aren't among those timed here. Atoms count as bonded within 1.22 times the sum of their covalent radii plus 0.1 Å, and hollows of different stacking aren't told apart.", "search": "The learned potential PET-MAD began 18 scans and 40 guesses with the bonds half made, and refined the lowest, which it also tried at 24 other places. Another learned potential climbed from 32 copies of the lowest tops. DFT tried 4 of the lowest paths, and a lower one may exist. Moves between sites and conformers are taken to be faster than the step. One calculator jumped between all these structures, which is the likely cause of any warning on its trajectory's energy.", "known_errors": ["Against 15 barriers of small molecules on Ru, Rh, Ir and NiAl, derived from measurements (three are those of functionals that match molecular beams, one of them RPBE), the mean absolute error was 0.41 eV (46% of the mean size) in rev-vdW-DF2, 0.50 (55%) in r²SCAN+rVV10, 0.35 (39%) in optB88-vdW and 0.16 (18%) in RPBE. On average rev-vdW-DF2 put the 7 from the gas 0.56 eV (77%) too low, the 5 splittings on the surface 0.29 eV (31%) too low and the 3 recombinations 0.28 eV (22%) too high. In rev-vdW-DF2, 29 differences between them of over 0.2 eV (0.87 on average) were 58% off, and 86% had the right sign. So rev-vdW-DF2 missed our pass mark (0.2 eV and 25%, with differences under 50% off and 85% right in sign). RPBE met it. Trends between faces are barely tested. No measured case had a halogen, a precursor or a large ligand, or was on Mo or a silicide.", "A random 162 steps were searched again on PET-MAD alone, about three times as hard and from another seed. In rev-vdW-DF2 its top was over 0.1 eV lower (about 14% of a typical barrier) in 24, and that much higher in 11. Only 10 of the lower ones were converged saddles that lead to the products, and those were at most 0.5 eV lower.", "As a test of the program alone, VASP made r²SCAN+rVV10 single points on the same structures for 1099 steps of smaller fragments without spin. Its barriers differed from our DFT code's by a mean 0.004 eV (0.6% of their mean size), and by at most 0.03."], "outcome": "The top is a saddle that was converged on DFT's forces, with a negative curvature along its mode. DFT relaxations from its two sides gave the structures before and after it. Those could stop at 0.05 eV/Å, so either may be a shelf and no true minimum.", "top_above_the_reactants_eV": {"rev-vdW-DF2": 1.72, "r²SCAN+rVV10": 1.75, "optB88-vdW": 1.66, "RPBE": 1.6, "range": "0.15 eV, 9% of their mean size (0.09 eV without RPBE)"}, "reaction_energy_eV": {"rev-vdW-DF2": 0.95, "r²SCAN+rVV10": 0.89, "optB88-vdW": 0.97, "RPBE": 0.99, "range": "0.10 eV, 11% of their mean size (0.08 eV without RPBE)", "signs": "agree"}, "rates": {"about": "By transition-state theory, at kT/h over the highest in free energy of the top and the two sides, with no tunnelling, diffusion or count of equivalent paths. Where two fragments meet, a constant is per site, and is to be multiplied by both coverages. The adsorbate's atoms vibrate harmonically on a rigid slab, with imaginary modes and those under 50 cm⁻¹ raised to that, which understates the entropy of what is loosely bound.", "°C": [200, 300, 400], "forward": {"rev-vdW-DF2_zero_point_change_to_the_top_eV": -0.04, "rev-vdW-DF2_prefactor_over_the_top_at_300_°C_per_s": "4.5e+13", "log10_rate_constant_per_s": {"rev-vdW-DF2": [-4.3, -1.1, 1.2], "r²SCAN+rVV10": [-4.6, -1.3, 0.9], "optB88-vdW": [-3.7, -0.6, 1.6], "RPBE": [-3.0, 0.0, 2.0], "range": [1.6, 1.3, 1.1], "range_without_RPBE": [0.9, 0.7, 0.7]}}, "backward": {"rev-vdW-DF2_zero_point_change_to_the_top_eV": -0.03, "rev-vdW-DF2_prefactor_over_the_top_at_300_°C_per_s": "5.6e+13", "log10_rate_constant_per_s": {"rev-vdW-DF2": [5.8, 7.3, 8.3], "r²SCAN+rVV10": [4.8, 6.5, 7.6], "optB88-vdW": [6.6, 7.9, 8.8], "RPBE": [7.4, 8.6, 9.4], "range": [2.6, 2.1, 1.8], "range_without_RPBE": [1.8, 1.4, 1.2]}}}, "in_rev-vdW-DF2": {"apart": {"BOC(CH3)(CHC(CH3)(O))*": "B to 3 Ir; C to 1 Ir (×2); O to 1 Ir", "B*": "B to 3 Ir", "acac*": "O to 1 Ir (×2); C to 1 Ir (×2)"}, "along_the_path": {"before": {"eV_against_the_top_on_the_structures_mesh": -1.29, "parting_B1–O2_Å": 1.38, "bonded": "B to 3 Ir; C to 1 Ir (×2); O to 1 Ir"}, "top": {"eV_against_the_top_on_the_structures_mesh": 0.0, "parting_B1–O2_Å": 2.11, "bonded": "B to 3 Ir; C to 1 Ir; O to 1 Ir"}, "after": {"eV_against_the_top_on_the_structures_mesh": -0.22, "parting_B1–O2_Å": 3.51, "bonded": "B to 3 Ir; C to 1 Ir; O to 1 Ir"}}, "at_the_top": {"bonds_to_the_slab_Å": {"B1–Ir(s)": [2.0, 2.01, 2.08], "C8–Ir(s)": [2.2], "O15–Ir(s)": [2.14]}, "own_bonds_Å": {"O2–C3": 1.27, "C3–C4": 1.5, "C3–C8": 1.49, "C8–C10": 1.48, "C10–C11": 1.5, "C10–O15": 1.25}, "bader_charge_e": 0.18, "bader_charges_e": {"B1": 0.49, "O2": -1.09, "C3": 0.82, "C4": -0.0, "C8": -0.12, "C10": 0.85, "C11": 0.0, "O15": -1.06}, "work_function_eV": {"clean": 5.75, "with_it": 4.38}, "d_band_centre_of_the_bonded_atoms_when_clean_eV": -2.13, "largest_move_of_a_slab_atom_Å": 0.13, "wavenumbers_cm-1": "95i 43 88 102 116 125 128 164 201 234 257 364 386 438 476 521 537 558 590 644 820 876 941 965 978 995 1006 1145 1184 1293 1330 1331 1390 1398 1412 1416 1446 1526 2913 2931 2989 2990 3005 3039 3060", "structure_Å": "B1 0.00 0.00 1.23; O2 -0.11 1.66 2.53; C3 -1.15 2.38 2.65; C4 -2.39 1.80 3.27; H5 -2.50 0.75 2.99; H6 -2.26 1.84 4.37; H7 -3.29 2.37 3.00; C8 -1.12 3.83 2.32; H9 -1.99 4.33 2.77; C10 0.14 4.49 2.71; C11 0.10 5.45 3.85; H12 -0.53 6.31 3.55; H13 -0.36 5.00 4.74; H14 1.11 5.82 4.09; O15 1.25 4.26 2.17; Ir(s) -1.44 -0.77 0.07; Ir(s) 0.03 1.68 0.00; Ir(s) 1.46 -0.78 0.09; Ir(s) -1.36 3.98 0.13; Ir(s) 1.40 3.99 0.06"}}, "run_times": ["a search for a fragment's poses with the learned potential PET-MAD (111 atoms): 1,025 s on 16 vCPUs (AMD EPYC).", "a search for a step's saddles with the learned potential PET-MAD (111 atoms): 1,844 s on 16 vCPUs (AMD EPYC).", "rev-vdW-DF2 search for a saddle and its ends in our DFT code, with the learned potential PET-MAD choosing the steps, 2 runs (111 atoms): 1,760 to 2,003 s each on 16 vCPUs (AMD EPYC).", "rev-vdW-DF2 relaxation of a slab in our DFT code (96 atoms): 58 s on 16 vCPUs (AMD EPYC).", "rev-vdW-DF2 single point on a slab in our DFT code, with a search for lower electronic states, 3 runs (96 to 111 atoms): 37 to 757 s each on 16 vCPUs (AMD EPYC).", "r²SCAN+rVV10 single point on a slab in our DFT code, with a search for lower electronic states, 2 runs (96 to 111 atoms): 276 to 388 s each on 16 vCPUs (AMD EPYC).", "optB88-vdW single point on a slab in our DFT code, with a search for lower electronic states, 2 runs (96 to 111 atoms): 70 to 143 s each on 16 vCPUs (AMD EPYC).", "RPBE single point on a slab in our DFT code, with a search for lower electronic states, 2 runs (96 to 111 atoms): 52 to 110 s each on 16 vCPUs (AMD EPYC).", "searches for saddles and their ends with a learned potential, and not DFT (111 atoms): 26 s on one shared H100.", "rev-vdW-DF2 force constants of an adsorbate by finite differences in our DFT code, 3 runs (111 atoms): 1,088 to 1,233 s each on 16 vCPUs (AMD EPYC, Intel Xeon)."]}